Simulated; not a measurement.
{"formula": "LaRh6Sn4", "space_group": "P-6m2", "property": "Mössbauer parameters", "of": {"nucleus": "119Sn"}, "method": {"name": "r²SCAN", "program": "dft", "known_error": "In our tests its isomer shifts missed 27 measured ones by 0.12 mm/s on average, and its splittings were typically a quarter off, and too large for tin(II)."}, "notes": ["The parameters are for atoms at rest. Velocities are for the γ ray of 23.87 keV. The splitting has the sign of eQVzz, for the excited level's tabulated quadrupole moment Q of −132 mb (Stone, IAEA, INDC(NDS)-0833, 2021). A site's number counts its element's sites in the structure's order.", "The isomer shift is against CaSnO₃ or SnO₂, from the density at the nucleus by a straight line that is fitted to the measured shifts of 27 sites. How well it ranks similar crystals hasn't been tested.", "Spin–orbit coupling is left out, which can move the gradients at and beside Sn. In our tests it moved some heavy elements' by next to nothing, and Bi's in Bi₂Se₃ by over half."], "values": {"sites": {"Sn1": {"isomer_shift_mm_per_s": 1.43, "quadrupole_splitting_mm_per_s": -0.1, "Vzz_1e21_V_per_m2": 1.19, "asymmetry": 0, "Vzz_axis": "along c"}, "Sn2": {"isomer_shift_mm_per_s": 1.65, "quadrupole_splitting_mm_per_s": -1.01, "Vzz_1e21_V_per_m2": 11.7, "asymmetry": 0.53, "Vzz_axis": "at right angles to c"}}, "mean_isomer_shift_mm_per_s": 1.6}, "structure": {"cell": {"a": 7.574, "c": 4.085}, "sites": [["La", "1a", 0, 0, 0], ["Rh", "3j", 0.5333, 0.4667, 0], ["Rh", "3k", 0.2026, 0.7974, 0.5], ["Sn", "1c", "1/3", "2/3", 0], ["Sn", "3k", 0.8024, 0.1976, 0.5]], "relaxed_in": "r²SCAN", "starting_structure": "a guess, made by putting other elements into another crystal's structure, and relaxing or resizing it with learned potentials"}, "ground_state": {"method": "r²SCAN", "program": "dft", "energy_above_hull_meV_per_atom": 14, "magnetic_order": "none"}, "notes_on_the_results": {"notes": ["At Sn1, a coarser mesh of k-points changes the quadrupole splitting by 0.01 mm/s.", "By Löwdin's projections, Sn1's valence shell holds 1.32 s and 2.67 p electrons, of which the p orbital along the axis of Vzz holds 0.87 electrons, and the two across it 0.90 each on average; Sn2's valence shell holds 1.31 s and 2.68 p electrons, of which the p orbital along the axis of Vzz holds 0.81 electrons, and the two across it 0.93 each on average. These counts move charge from anions to cations, so they compare only between sites with like neighbours, and to about 0.03 electron. In our tests an imbalance of under 0.2 electron followed the gradient poorly. In a few test crystals an s electron was worth about +3.6 mm/s of shift, and a p electron −0.4."]}, "run_times": {"this_property": ["r²SCAN single point with electric field gradients (11 atoms, 1,296 k-points): 18 s on 16 vCPUs (AMD EPYC).", "r²SCAN single point with electric field gradients (11 atoms, 588 k-points): 38 s on 4 vCPUs (AMD EPYC).", "r²SCAN single point (11 atoms, 588 k-points): 51 s on 4 vCPUs (AMD EPYC).", "Together these used 11 vCPU-minutes."]}}